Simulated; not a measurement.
{"formula": "MnNi6In", "space_group": "P4/mmm", "property": "relaxed structure and formation energy", "method": {"name": "r²SCAN", "program": "dft", "known_error": "On magnetic metals in our tests, it missed measured formation enthalpies by 0.08 eV per atom and volumes by 2% on average. Its competing phases and elements may have used any of our builds. Put on one zero, their energies agreed within 0.13 meV per atom in nine of ten, but about one magnetic run in fifty ended in another state."}, "notes": ["A learned potential took the relaxation's first steps, and DFT finished it. No distortion of lower symmetry was looked for, except any that an order of spins or orbitals brings, so the crystal may be unstable against one.", "The hull is built from a list of measured and predicted phases of these elements, in the same method. Most of those were relaxed by a learned potential and then loosely by DFT, which in a few left the potential's cell as it was.", "In our tests the cohesive energies of 22 transition metals missed by 0.4 eV per atom on average, and a compound carries its elements' errors in proportion.", "The states at the Fermi level are averaged over about 0.1 eV.", "A label such as Ni1 counts that element's sites, in the structure's order.", "Our list of phases has no other structure of this formula, so none was compared.", "r²SCAN can give a metal moments that are too large, or that the real one lacks, and can choose the wrong order."], "structure": {"cell": {"a": 3.638, "c": 7.202}, "sites": [["Mn", "1a", 0, 0, 0], ["Ni", "1c", 0.5, 0.5, 0], ["Ni", "1d", 0.5, 0.5, 0.5], ["Ni", "4i", 0, 0.5, 0.2373], ["In", "1b", 0, 0, 0.5]], "relaxed_in": "r²SCAN", "before_relaxation": {"source": "a calculated one from the Alexandria database", "space_group": "P4/mmm", "cell": {"a": 3.665, "c": 7.274}, "sites": [["Mn", "1a", 0, 0, 0], ["Ni", "1c", 0.5, 0.5, 0], ["Ni", "1d", 0.5, 0.5, 0.5], ["Ni", "4i", 0, 0.5, 0.2353], ["In", "1b", 0, 0, 0.5]]}}, "values": {"formation_energy_eV_per_atom": -0.112, "energy_above_hull_meV_per_atom": 45, "cohesive_energy_eV_per_atom": 4.31, "band_gap_eV": 0.0, "states_at_fermi_level_per_eV_per_atom": 0.55, "unenhanced_sommerfeld_coefficient_mJ_per_K2_per_mol_of_atoms": 1.29, "density_g_per_cm3": 9.09, "volume_Å3_per_atom": 11.91, "magnetic_order": "ferromagnetic", "kind_of_order_is_decided_in_this_method": true, "net_moment_μB_per_formula_unit": 6.57, "dimensions_of_bonding": 3, "is_polar": false, "nearest_neighbours_Å": {"Mn–Ni": 2.5, "Ni–Ni": 2.5, "Ni–In": 2.57}, "neighbours": {"Mn": "12 Ni (8 at 2.50 and 4 at 2.57 Å) [cuboctahedron]", "Ni1": "8 Ni at 2.50 Å and 4 Mn at 2.57 Å [cuboctahedron]", "Ni2": "4 In at 2.57 Å and 8 Ni at 2.62 Å [cuboctahedron]", "Ni3": "2 Mn at 2.50 Å, 8 Ni (2 at 2.50, 4 at 2.57 and 2 at 2.62 Å) and 2 In at 2.62 Å [cuboctahedron]", "In": "12 Ni (4 at 2.57 and 8 at 2.62 Å) [cuboctahedron]"}, "shortest_distances_of_other_pairs_Å": {"Mn–In": 3.6, "Mn–Mn": 3.64, "In–In": 3.64}, "lowest_mixture_of_other_formulas": [{"formula": "MnNi3", "space_group": "Pm-3m", "share_of_atoms": 0.5, "formation_energy_eV_per_atom": -0.203, "structure_is_from": "the Materials Project"}, {"formula": "NiIn", "space_group": "P6/mmm", "share_of_atoms": 0.25, "formation_energy_eV_per_atom": -0.222, "structure_is_from": "the Materials Project"}, {"formula": "Ni", "share_of_atoms": 0.25}], "energy_above_that_mixture_meV_per_atom": 45}, "notes_on_the_results": {"notes": ["The formation energy is relative to antiferromagnetic δ-Mn (lower in r²SCAN than its usual form), ferromagnetic fcc Ni and tetragonal In."]}, "run_times": {"relaxation_and_ground_state": ["The learned potential PET-OMat, first guess at the structure, which DFT may not use (8 atoms): 8 s on 4 vCPUs (Intel Xeon).", "r²SCAN single point, 8 runs (spin-polarised): from 8 s (8 atoms, 100 k-points) to 46 s (16 atoms, 243 k-points, light settings) on 4 vCPUs (AMD EPYC), summing to 3.6 min.", "r²SCAN single point, 4 runs (spin-polarised): from 19 s (16 atoms, 256 k-points, light settings) to 30 s (32 atoms, 128 k-points, light settings) on 16 vCPUs (AMD EPYC), summing to 92 s.", "r²SCAN relaxation, 3 runs (spin-polarised): from 10 s (8 atoms, 384 k-points, 4 steps) to 17 s (16 atoms, 196 k-points, 4 steps) on 16 vCPUs (AMD EPYC), summing to 40 s.", "r²SCAN single point with band energies (8 atoms, 968 k-points, bands at 214 k-points, spin-polarised): 10 s on 16 vCPUs (AMD EPYC).", "Together these used 53 vCPU-minutes."]}}